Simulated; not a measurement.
{"formula": "LiCo6P4", "space_group": "P-6m2", "property": "altermagnetism and spin splitting", "method": {"name": "r²SCAN", "program": "dft", "known_error": "Its classing of a given order agreed with a second analysis for all 137 antiferromagnets in our tests, so it is as sure as the calculated order and structure."}, "notes": ["The remaining notes are on the crystal's structure and ground state.", "r²SCAN can give a metal moments that are too large, or that the real one lacks, and can choose the wrong order."], "values": {"is_altermagnet": false, "largest_spin_moment_within_a_sphere_μB": 0.65}, "structure": {"cell": {"a": 6.481, "c": 3.316}, "sites": [["Li", "1a", 0, 0, 0], ["Co", "3j", 0.5359, 0.4641, 0], ["Co", "3k", 0.2006, 0.7994, 0.5], ["P", "1c", "1/3", "2/3", 0], ["P", "3k", 0.8183, 0.1817, 0.5]], "relaxed_in": "r²SCAN", "starting_structure": "a calculated one from the Materials Project"}, "ground_state": {"method": "r²SCAN", "program": "dft", "energy_above_hull_meV_per_atom": 0, "magnetic_order": "antiferromagnetic"}, "notes_on_the_results": {"notes": ["In the calculated order, spins are parallel out to 2.54 Å, and opposed in all of the Co1–Co1 pairs at 3.32 Å and in 2/3 at 3.94 Å. An element's sites are numbered as they come in the structure. The real crystal's pattern can be another.", "It isn't an altermagnet, since a translation takes one spin's atoms to the other's, which makes the two spins' bands the same at every k-point. None of the orders that were searched is one."]}}